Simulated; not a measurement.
{"formula": "BaWTeO5F2", "space_group": "P2_1/c", "property": "point defect", "of": {"defect": "S on F's site", "site": ["F", "4e", 0.0002, 0.6715, 0.9718]}, "method": {"name": "HSE06 supercell at one k-point, with the atoms held where r²SCAN left them after a search in PBEsol, and corrected for its size", "program": "VASP 6.6.1, with our DFT code for the band gap and the permittivities, and pydefect 0.10.1 for the correction"}, "notes": ["In such a compound of W, HSE06's gap may be too wide as well as too narrow, and the levels' depths err with it.", "The remaining notes are on the crystal's structure and ground state.", "In a wide-gap oxide of Ti, V, Nb, Ta, Mo or W, the gap in r²SCAN is typically 0 to 15% below the measured edge of absorption, by our tests."], "caution": "Some of these results are doubtful; see the notes after them.", "structure": {"cell": {"a": 5.488, "b": 9.968, "c": 12.33, "beta": 115.14}, "sites": [["Ba", "4e", 0.0793, 0.044, 0.3378], ["W", "4e", 0.3875, 0.2349, 0.641], ["Te", "4e", 0.4287, 0.6114, 0.5714], ["O", "4e", 0.2657, 0.736, 0.7684], ["O", "4e", 0.2885, 0.0984, 0.15], ["O", "4e", 0.2925, 0.1617, 0.7588], ["O", "4e", 0.2897, 0.5147, 0.408], ["O", "4e", 0.4083, 0.2495, 0.9852], ["F", "4e", 0.0002, 0.6715, 0.9718], ["F", "4e", 0.4163, 0.0309, 0.5999]], "relaxed_in": "r²SCAN", "starting_structure": "a measured one from the Crystallography Open Database"}, "values": {"host_band_gap_eV": 4.53, "stable_charges": [3, 1, -1], "further_charges_may_be_stable": true, "transition_levels": [{"charges": "+3/+1", "above_valence_band_eV": 1.44, "below_conduction_band_eV": 3.09}, {"charges": "+1/-1", "above_valence_band_eV": 2.29, "below_conduction_band_eV": 2.25}]}, "ground_state": {"method": "r²SCAN", "program": "our DFT code", "energy_above_hull_meV_per_atom": 0, "magnetic_order": "none"}, "notes_on_the_results": {"notes": ["Charges from +3 to −1 were calculated, in a supercell of 80 atoms whose images lie 11.0 Å apart. There, at one mean-value k-point, away from Γ, VASP relaxed 16 defect structures with PBEsol, and then, with r²SCAN, the best at each charge that the defect held. A relaxation stops, often at its first step in the second functional, once it is predicted to gain under 4 meV more in the first or 8 meV in the second, and that gain is counted. One that runs out of steps may have up to 50 meV left. The size correction (after Kumagai and Oba) uses a static permittivity of 8 to 27 by axis. Of two sites it is on the one that is lowest at a charge of −1, by 0.27 eV in PBEsol. Its other charges were started only there, and on another site its levels may differ.", "VASP then ran HSE06 on five of the defect's structures and on the perfect cell, with the atoms held. Those are the states that were stable in r²SCAN or might become so, and the hybrid hasn't tested any other charge. The valence-band top is the perfect cell's highest level, moved by r²SCAN's step from its k-point to the true top, and the gap of 4.5 eV is HSE06's by our DFT code. These values leave out spin–orbit coupling, which narrows the ground state's gap by 0.05 eV.", "As the Fermi level rises through the gap, the defect's charge goes from +3 to +1, then −1. (+3/+1) lies 1.44 eV above the valence-band top and 3.09 eV below the conduction-band bottom. It takes more than one electron at once (negative U), and there the charge +2 lies 0.27 eV higher. (+1/−1) lies 2.29 eV above the valence-band top and 2.25 eV below the conduction-band bottom. It takes more than one electron at once, but there the charge 0 lies 0.09 eV higher, so near that a negative U isn't shown.", "Counting from the valence-band top, the study from r²SCAN's energies, in the same gap, has (+3/+1) at 1.34 eV; (+1/−1) at 2.29 eV.", "At a charge of −1, it has 1 W at 2.46 Å, 1 Te at 2.59 Å, 2 F at 2.86 to 2.97 Å, 2 O at 2.93 Å and 2 Ba at 3.09 to 3.12 Å, where F had 1 W at 2.09 Å, 2 F at 2.50 to 2.95 Å, 1 O at 2.61 Å and 2 Ba at 2.86 Å, and lies 0.5 Å off the site. At a charge of +1, it has 1 Te at 2.31 Å, 1 W at 2.73 Å and 1 Ba at 3.26 Å, where F had 1 W at 2.09 Å, 1 F at 2.50 Å and 2 Ba at 2.86 Å (of which 1 Ba is now 3.56 Å away and 1 F is now 2.89 Å away), and lies 0.9 Å off the site. At a charge of +3, it has 1 O at 1.63 Å, where F had 1 W at 2.09 Å, 1 F at 2.50 Å and 2 Ba at 2.86 Å (of which 2 Ba are now 3.29 to 3.82 Å away, 1 W is now 2.70 Å away and 1 F is now 3.02 Å away), and lies 0.9 Å off the site, and one O atom has moved 1.2 Å towards the defect's site.", "No charge more positive than +3 was calculated, though it may reach one, so a level may be missing. Only the nearest neighbours are listed, so longer bonds may be left out."], "on_the_method": {"known_error": "Only two deep acceptors' levels were checked, which were 0.06 and 0.13 eV deeper than measured."}}, "run_times": {"this_property": ["Our DFT code, r²SCAN single point (40 atoms, 16 k-points): 24 s on 4 vCPUs (AMD EPYC).", "Our DFT code, HSE06 single point with band energies (40 atoms, 8 k-points, bands at 1 k-point): 5.1 min on 16 vCPUs (AMD EPYC).", "Our DFT code, r²SCAN single point with band energies (40 atoms, 45 k-points, bands at 4 k-points): 18 s on 16 vCPUs (AMD EPYC).", "Our DFT code, r²SCAN DFPT Γ-point phonons, permittivity and Born charges with their ground state (40 atoms, 16 k-points, further k-points of its own for the field's response): 2.2 min on 16 vCPUs (AMD EPYC).", "pydefect, finite-size charge corrections, 21 runs: 2 to 4 s each on 4 vCPUs (AMD EPYC), summing to 57 s.", "Its runs, timed or not, include those on the perfect crystal, and the semilocal search for the defect's structures."]}}